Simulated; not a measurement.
{"formula": "Sr3ScRhO6", "space_group": "R-3c", "property": "shifts of the vibrations at Γ with pressure", "method": {"name": "harmonic modes at Γ, from force constants by perturbation theory in r²SCAN, in cells with 2% less and more volume, with the shape and atoms relaxed", "program": "The DFT code, with our own scripts for the modes and their slopes", "known_error": "In our tests on 14 insulators without moments, half of 62 measured slopes, all under 10 cm⁻¹ per GPa, were met within 0.4, and nine in ten within 1.1."}, "notes": ["A Grüneisen parameter is −d ln ν/d ln V, and a slope is that times the frequency over the bulk modulus, both at zero pressure and 0 K.", "In our tests, two codes' Grüneisen parameters differed by up to 0.15 for lines above 170 cm⁻¹, and mostly by up to 0.4 for those from 90 to 150, and none under 90 was compared. For a line near 90 cm⁻¹ that pressure softens fast, they were −5.9 and −4.4.", "Polar modes are taken at their transverse frequencies.", "The remaining notes are on the crystal's structure and ground state.", "In our tests on compounds of Rh, Ir, Pd, Pt or Au with oxygen or a halogen, the gap in r²SCAN was typically 30 to 50% narrower than HSE06's, which may itself be too wide."], "structure": {"cell": {"a": 9.681, "c": 11.036}, "sites": [["Sr", "18e", 0.3695, 0, 0.25], ["Sc", "6a", 0, 0, 0.25], ["Rh", "6b", 0, 0, 0], ["O", "36f", 0.0206, 0.1733, 0.381]], "relaxed_in": "r²SCAN", "starting_structure": "a calculated one from the Materials Project"}, "values": {"highest_mode_slope_cm-1_per_GPa": 4.7, "highest_mode_gruneisen_parameter": 0.94, "least_gruneisen_parameter_of_modes_from_50_cm-1": 0.67, "modes": [{"frequency_cm-1": 115, "symmetry": "A2g", "allowed_in": "neither Raman nor infrared", "gruneisen_parameter": 2.2, "slope_cm-1_per_GPa": 2.1, "kinetic_energy_and_motion": "Sr 97%"}, {"frequency_cm-1": 117, "symmetry": "Eg", "allowed_in": "Raman", "gruneisen_parameter": 2.9, "slope_cm-1_per_GPa": 2.7, "kinetic_energy_and_motion": "Sr 96%"}, {"frequency_cm-1": 122, "symmetry": "A2u", "allowed_in": "infrared", "gruneisen_parameter": 3.4, "slope_cm-1_per_GPa": 3.3, "kinetic_energy_and_motion": "Sr 96%"}, {"frequency_cm-1": 127, "symmetry": "Eu", "allowed_in": "infrared", "gruneisen_parameter": 1.8, "slope_cm-1_per_GPa": 1.8, "kinetic_energy_and_motion": "Sr 98%"}, {"frequency_cm-1": 128, "symmetry": "A1g", "allowed_in": "Raman", "gruneisen_parameter": 2.0, "slope_cm-1_per_GPa": 2.1, "kinetic_energy_and_motion": "Sr 99%"}, {"frequency_cm-1": 141, "symmetry": "A2u", "allowed_in": "infrared", "gruneisen_parameter": 2.2, "slope_cm-1_per_GPa": 2.5, "kinetic_energy_and_motion": "Sr 50%, Rh 27%"}, {"frequency_cm-1": 145, "symmetry": "Eg", "allowed_in": "Raman", "gruneisen_parameter": 0.8, "slope_cm-1_per_GPa": 0.9, "kinetic_energy_and_motion": "Sr 85%"}, {"frequency_cm-1": 151, "symmetry": "Eu", "allowed_in": "infrared", "gruneisen_parameter": 1.1, "slope_cm-1_per_GPa": 1.4, "kinetic_energy_and_motion": "Rh 48%, Sr 33%, O 19%"}, {"frequency_cm-1": 158, "symmetry": "A2g", "allowed_in": "neither Raman nor infrared", "gruneisen_parameter": 2.4, "slope_cm-1_per_GPa": 3.0, "kinetic_energy_and_motion": "Sr 90%"}, {"frequency_cm-1": 172, "symmetry": "Eg", "allowed_in": "Raman", "gruneisen_parameter": 2.18, "slope_cm-1_per_GPa": 3.0, "kinetic_energy_and_motion": "Sr 74%"}, {"frequency_cm-1": 177, "symmetry": "A1u", "allowed_in": "neither Raman nor infrared", "gruneisen_parameter": 1.62, "slope_cm-1_per_GPa": 2.3, "kinetic_energy_and_motion": "Sr 94%"}, {"frequency_cm-1": 180, "symmetry": "Eu", "allowed_in": "infrared", "gruneisen_parameter": 2.19, "slope_cm-1_per_GPa": 3.2, "kinetic_energy_and_motion": "Sr 48%, Rh 37%, O 15%"}, {"frequency_cm-1": 184, "symmetry": "Eu", "allowed_in": "infrared", "gruneisen_parameter": 2.72, "slope_cm-1_per_GPa": 4.0, "kinetic_energy_and_motion": "Sr 60%, Rh 22%, O 16%"}, {"frequency_cm-1": 213, "symmetry": "A2g", "allowed_in": "neither Raman nor infrared", "gruneisen_parameter": 2.62, "slope_cm-1_per_GPa": 4.5, "kinetic_energy_and_motion": "O 95%"}, {"frequency_cm-1": 219, "symmetry": "Eg", "allowed_in": "Raman", "gruneisen_parameter": 1.79, "slope_cm-1_per_GPa": 3.2, "kinetic_energy_and_motion": "O 47%, Sr 38%"}, {"frequency_cm-1": 220, "symmetry": "A1g", "allowed_in": "Raman", "gruneisen_parameter": 3.0, "slope_cm-1_per_GPa": 5.3, "kinetic_energy_and_motion": "O 99%"}, {"frequency_cm-1": 237, "symmetry": "A1u", "allowed_in": "neither Raman nor infrared", "gruneisen_parameter": 0.92, "slope_cm-1_per_GPa": 1.8, "kinetic_energy_and_motion": "Rh 74%, O 21%"}, {"frequency_cm-1": 255, "symmetry": "A2u", "allowed_in": "infrared", "gruneisen_parameter": 1.96, "slope_cm-1_per_GPa": 4.0, "kinetic_energy_and_motion": "O 98%"}, {"frequency_cm-1": 268, "symmetry": "A2g", "allowed_in": "neither Raman nor infrared", "gruneisen_parameter": 1.02, "slope_cm-1_per_GPa": 2.2, "kinetic_energy_and_motion": "O 50%, Sc 42%"}, {"frequency_cm-1": 269, "symmetry": "Eu", "allowed_in": "infrared", "gruneisen_parameter": 0.67, "slope_cm-1_per_GPa": 1.4, "kinetic_energy_and_motion": "Sc 63%, Rh 20%"}, {"frequency_cm-1": 276, "symmetry": "Eg", "allowed_in": "Raman", "gruneisen_parameter": 1.81, "slope_cm-1_per_GPa": 4.0, "kinetic_energy_and_motion": "O 95%"}, {"frequency_cm-1": 286, "symmetry": "A1u", "allowed_in": "neither Raman nor infrared", "gruneisen_parameter": 1.64, "slope_cm-1_per_GPa": 3.8, "kinetic_energy_and_motion": "O 96%"}, {"frequency_cm-1": 304, "symmetry": "A2u", "allowed_in": "infrared", "gruneisen_parameter": 1.1, "slope_cm-1_per_GPa": 2.7, "kinetic_energy_and_motion": "Sc 66%, O 17%, Rh 16%"}, {"frequency_cm-1": 325, "symmetry": "Eu", "allowed_in": "infrared", "gruneisen_parameter": 1.21, "slope_cm-1_per_GPa": 3.2, "kinetic_energy_and_motion": "O 88%"}, {"frequency_cm-1": 347, "symmetry": "Eg", "allowed_in": "Raman", "gruneisen_parameter": 1.1, "slope_cm-1_per_GPa": 3.1, "kinetic_energy_and_motion": "O 85%, Sc 15%"}, {"frequency_cm-1": 368, "symmetry": "Eu", "allowed_in": "infrared", "gruneisen_parameter": 1.15, "slope_cm-1_per_GPa": 3.4, "kinetic_energy_and_motion": "O 93%"}, {"frequency_cm-1": 370, "symmetry": "Eg", "allowed_in": "Raman", "gruneisen_parameter": 1.22, "slope_cm-1_per_GPa": 3.6, "kinetic_energy_and_motion": "O 97%"}, {"frequency_cm-1": 379, "symmetry": "Eu", "allowed_in": "infrared", "gruneisen_parameter": 1.06, "slope_cm-1_per_GPa": 3.2, "kinetic_energy_and_motion": "O 91%"}, {"frequency_cm-1": 383, "symmetry": "Eg", "allowed_in": "Raman", "gruneisen_parameter": 1.23, "slope_cm-1_per_GPa": 3.8, "kinetic_energy_and_motion": "O 59%, Sc 37%; stretches Sc–O"}, {"frequency_cm-1": 395, "symmetry": "A2u", "allowed_in": "infrared", "gruneisen_parameter": 1.29, "slope_cm-1_per_GPa": 4.1, "kinetic_energy_and_motion": "O 75%, Rh 19%; stretches Sc–O"}, {"frequency_cm-1": 407, "symmetry": "Eu", "allowed_in": "infrared", "gruneisen_parameter": 1.33, "slope_cm-1_per_GPa": 4.4, "kinetic_energy_and_motion": "O 84%; stretches Sc–O"}, {"frequency_cm-1": 415, "symmetry": "A2g", "allowed_in": "neither Raman nor infrared", "gruneisen_parameter": 1.45, "slope_cm-1_per_GPa": 4.9, "kinetic_energy_and_motion": "O 52%, Sc 46%; stretches Sc–O"}, {"frequency_cm-1": 483, "symmetry": "A1g", "allowed_in": "Raman", "gruneisen_parameter": 0.95, "slope_cm-1_per_GPa": 3.7, "kinetic_energy_and_motion": "O 100%; stretches Sc–O"}, {"frequency_cm-1": 501, "symmetry": "A2u", "allowed_in": "infrared", "gruneisen_parameter": 1.4, "slope_cm-1_per_GPa": 5.7, "kinetic_energy_and_motion": "O 77%, Rh 17%; stretches Rh–O"}, {"frequency_cm-1": 515, "symmetry": "Eu", "allowed_in": "infrared", "gruneisen_parameter": 1.23, "slope_cm-1_per_GPa": 5.1, "kinetic_energy_and_motion": "O 80%, Rh 19%; stretches Rh–O"}, {"frequency_cm-1": 516, "symmetry": "A1u", "allowed_in": "neither Raman nor infrared", "gruneisen_parameter": 0.92, "slope_cm-1_per_GPa": 3.9, "kinetic_energy_and_motion": "O 88%; stretches Sc–O"}, {"frequency_cm-1": 543, "symmetry": "A1u", "allowed_in": "neither Raman nor infrared", "gruneisen_parameter": 1.13, "slope_cm-1_per_GPa": 5.0, "kinetic_energy_and_motion": "O 93%; stretches Rh–O"}, {"frequency_cm-1": 549, "symmetry": "Eg", "allowed_in": "Raman", "gruneisen_parameter": 1.16, "slope_cm-1_per_GPa": 5.2, "kinetic_energy_and_motion": "O 100%; stretches Rh–O"}, {"frequency_cm-1": 557, "symmetry": "Eu", "allowed_in": "infrared", "gruneisen_parameter": 1.12, "slope_cm-1_per_GPa": 5.0, "kinetic_energy_and_motion": "O 83%; stretches Rh–O"}, {"frequency_cm-1": 579, "symmetry": "Eg", "allowed_in": "Raman", "gruneisen_parameter": 1.04, "slope_cm-1_per_GPa": 4.8, "kinetic_energy_and_motion": "O 98%; stretches Rh–O"}, {"frequency_cm-1": 590, "symmetry": "A2g", "allowed_in": "neither Raman nor infrared", "gruneisen_parameter": 0.94, "slope_cm-1_per_GPa": 4.5, "kinetic_energy_and_motion": "O 98%; stretches Rh–O"}, {"frequency_cm-1": 615, "symmetry": "A1g", "allowed_in": "Raman", "gruneisen_parameter": 0.94, "slope_cm-1_per_GPa": 4.7, "kinetic_energy_and_motion": "O 100%; stretches Rh–O"}], "bulk_modulus_GPa": 124, "percent_change_of_axes_for_1_percent_of_volume": {"a": 0.36, "c": 0.27}}, "ground_state": {"method": "r²SCAN", "program": "dft", "energy_above_hull_meV_per_atom": 0, "magnetic_order": "none"}, "notes_on_the_results": {"notes": ["A separate calculation of its harmonic spectrum, by frozen waves, found no imaginary mode at its own wavevectors."]}, "run_times": {"this_property": ["r²SCAN relaxation in a fixed cell, 5 runs (22 atoms, 128 k-points): from 9 s (1 step) to 14 s (4 steps) on 16 vCPUs (AMD EPYC), summing to 54 s.", "r²SCAN DFPT Γ-point phonons with their ground state, 3 runs (22 atoms, 54 k-points): 40 to 45 s each on 16 vCPUs (AMD EPYC), summing to 2.1 min.", "Together these used 48 vCPU-minutes."]}}